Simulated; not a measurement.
{"formula": "RbK2MgBr5", "space_group": "Immm", "property": "orbital make-up of the electronic states", "method": {"name": "r²SCAN+rVV10, with Löwdin's projections of the states", "program": "our DFT code", "known_error": "In our tests on 61 crystals, our DFT code and VASP agreed within 0.05 eV on a centre and 1 point on a share nine times in ten, but another choice of orbitals often changes a share by 10 to 60% of itself, and typically moves a centre by 0.1 eV, or by 0.3 for an early metal's d and 0.7 for a metal's p."}, "notes": ["Our DFT code projects the states on free atoms' orbitals, made orthogonal by Löwdin's method, and our own script averages over energy, so counts and shares are approximate.", "A shell's centre is the mean energy of the middle 80% of its filled states, over all its element's atoms, and its marks are the means around their 10% and 90% points. Its count includes its share of the bonds, so a formally empty shell has one too.", "Energies are from the valence-band top, and states are counted down to −17 eV. A shell may have gaps between its marks, so its centre is a mean and needn't be a level. Weight in a distant band can pull a mark far out, and the centre too.", "The shares of the highest filled and the lowest empty state are means over any states that are degenerate with them. Those within 0.3 eV can differ, since a flatter band nearby can outweigh that state.", "These states are calculated without spin–orbit coupling, which would split Br 4p and Rb 4p.", "The remaining notes are on the crystal's structure and ground state.", "The gap of a halide in r²SCAN+rVV10 is typically 25 to 35% too narrow, by our tests."], "caution": "Some of these results are doubtful; see the notes after them.", "values": {"filled_shells": {"Rb 4p": {"electrons_per_atom": 6.0, "centre_eV": -9.48, "lower_mark_eV": -9.5, "upper_mark_eV": -9.4}, "K 3p": {"electrons_per_atom": 6.0, "centre_eV": -12.05, "lower_mark_eV": -12.2, "upper_mark_eV": -12.0}, "Br 4p": {"electrons_per_atom": 5.8, "centre_eV": -1.2, "lower_mark_eV": -2.6, "upper_mark_eV": -0.4}}, "shares_within_0.3_eV_of_the_valence_band_top_percent": {"Br 4p": 99, "the rest": 1}, "shares_within_0.3_eV_of_the_conduction_band_bottom_percent": {"Br 4p": 3, "the rest": 97}, "shares_of_the_highest_filled_state_percent": {"Br 4p": 100}, "shares_of_the_lowest_empty_state_percent": {"the rest": 100}}, "structure": {"cell": {"a": 5.127, "b": 7.65, "c": 15.363}, "sites": [["Rb", "2a", 0, 0, 0], ["K", "4j", 0.5, 0, 0.2927], ["Mg", "2c", 0.5, 0.5, 0], ["Br", "2d", 0.5, 0, 0.5], ["Br", "8l", 0, 0.2459, 0.3744]], "relaxed_in": "r²SCAN+rVV10", "starting_structure": "a calculated one from the Alexandria database"}, "ground_state": {"method": "r²SCAN+rVV10", "program": "our DFT code", "energy_above_hull_meV_per_atom": 26, "magnetic_order": "none"}, "notes_on_the_results": {"notes": ["The highest energy at which Rb 4p holds most of the states is −9.42 eV, and the next band begins 5.45 eV above that. The highest energy at which K 3p holds most of the states is −11.92 eV, and the next band begins 2.35 eV above that.", "The rest of the states lies in shells that aren't named, such as most elements' outer s, or in no orbital, as between the atoms. At the conduction-band bottom it is so large that the named shells are a poor description. Most metals' empty p shells aren't projected on, so their neighbours' counts and shares take in part of that weight."]}, "run_times": {"this_property": ["Our DFT code, r²SCAN+rVV10 single point with density of states (9 atoms, 5×5×5 k-mesh, 12×12×12 k-mesh for the density of states): 27 s on 16 vCPUs (Intel Xeon)."]}}